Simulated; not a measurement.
{"film": "amorphous Ga₂O₃", "defect": "one added H", "method": "Plane-wave PAW DFT in VASP 6.6.1, with the potentials In_d, Ga_d_GW, Zn, O and H, at 450 eV, in a periodic amorphous cell of about 72 metal atoms, made self-consistent at the one k-point (¼, ¼, ¼). Each run begins with a rough one in PBEsol, which in a charged cell gives a BRMIX warning, as it starts from neutral atoms. Every run is a single point at a structure that r²SCAN relaxed in our DFT code, in a cell that a learned potential had quenched. A defect's structure is a minimum from a search about one site. It needn't be the lowest there, nor its charge the stable one. The cell has one defect for about 100 O, and a uniform background cancels any charge. Its O are matched to the perfect film's by the least movement, which also names any vacant site, and a distance from the defect is from the nearest of that site and its H. r²SCAN and LAK are meta-GGAs, and HSE06 is a screened hybrid. A quadrupole coupling, as NMR sees it, is C_Q = eQV_zz/h, where V_zz is the largest principal value in size of the electric field gradient at the nucleus, with the atoms at rest and no spin. η is that tensor's asymmetry, from 0 to 1, and near 1 the sign of C_Q means little. Q is 2.85783 for ²H, −25.58 for ¹⁷O, 772 for ¹¹⁵In, 107 for ⁷¹Ga and 122 for ⁶⁷Zn, in mb (Pyykkö, Mol. Phys. 116, 1328, 2018), the last good to 8%. The cores are frozen, so their polarisation is left out. The atoms described are any H, any hydroxyl's O, the nearest metal to any H on metal and, where electrons are trapped, the nearby metal or pair of metals whose spheres gain most s electrons in r²SCAN. Beside an H, those must also match the metals that hold the electrons in our DFT code. If that leaves no O or no metal, the most changed one is added, which is that within 4 Å whose 1s level the defect moves most, up or down. In, Ga and Zn count as bonded to O within 2.65, 2.35 and 2.5 Å, and to H within 2.45, 2.2 and 2.25, and H to O within 1.3.", "film's_making": "The film is modelled by 8 cubic, periodic and stoichiometric cells of 180 atoms, with no surface and no hydrogen of their own. A learned potential cooled each from a melt, at 10 K/ps from 1,900 to 700 K, at no pressure. r²SCAN relaxed the cells to zero pressure, though a cube keeps a shear stress of about 1 GPa, and aged them: it put a vacancy (neutral, and +2) or a proton at each O, or a hydride beside each metal atom, relaxed, undid that and relaxed again, and kept any form that was over 0.04 eV lower with no O–O or metal–metal bond. A wider search can still find lower ones. A sputtered or ALD film isn't made so, and its structure may differ.", "known_errors": "Against PySCF's r²SCAN with all electrons in 11 small molecules, the gradients at In, Ga and Zn were on average 10 to 12% too small with the usual potentials, and 2 to 4% with semicore ones, which free the next s and p shells. With either they were about 4% too small at O, and 3% too large at H. In four cells of amorphous InGaZnO₄, semicore potentials raised In's by 10%, Ga's by 9% and Zn's by 4%. No value here is corrected for that. In five defects' cells with the usual potentials, a cutoff of 600 eV or four k-points moved an element's in r²SCAN by under 1% on average. No larger cell was tried, and no second code has repeated a film.", "lab_check": "Against seven measured couplings of Zn, Ga and O in crystalline oxides and hydroxides, r²SCAN's median miss was 20%, which misses our bar of 15%, LAK's 20% and HSE06's 18%. r²SCAN's were 20 to 26% too small at three Ga, 43% at the one Zn, and up to 17% too large at three O. With semicore potentials, which we tried afterwards, its median miss was 18%. We found none at In or H, or in a film.", "series": "Quadrupole couplings: added H atoms in amorphous Ga₂O₃", "cell": {"name": "cell 3, site 165", "atoms_with_no_defect": "Ga72 O108", "side_Å": 12.74, "film's_density_g/cm³": 5.26}, "charge": "−1", "hydrogen_is": "H on metal", "atoms_within_4_Å_of_the_defect_or_described_below,_by_their_numbers_in_this_cell,_xyz_in_Å": "H 180: 0.00 0.00 0.00; Ga 50: -0.95 1.17 -0.83; Ga 2: 0.19 0.75 1.57; O 93: -0.50 -1.01 2.06; O 147: -0.86 -0.31 -2.25; O 79: 0.81 1.92 -1.32; O 168: -1.02 2.10 0.93; Ga 37: 0.03 -2.38 0.95; O 138: 2.06 0.65 1.41; O 165: -2.77 0.75 -0.38; O 179: -0.51 -2.77 -0.77; O 146: 1.92 -2.34 0.70; Ga 48: 0.70 0.03 -3.11; Ga 26: -1.72 -2.08 -2.10; Ga 69: 3.12 -0.89 1.40; O 155: 2.46 -0.28 -2.58; Ga 68: -2.97 1.67 1.19; O 178: -1.53 2.67 -1.97; O 89: 0.29 1.64 3.30; Ga 64: 2.07 3.10 -0.74; O 171: -2.50 1.04 2.85; Ga 23: -2.13 -0.88 3.19", "about_this_form": ["This form came from a search for H on metal, which usually isn't the lowest at this charge: in r²SCAN a hydroxyl beside a metal–metal bond is often lower."], "nuclei": [{"nucleus": "²H of atom 180", "is": "an H on metal", "neighbours_(and_how_many_O_each_metal_has)": "Ga at 1.72 Å (5 O), Ga at 1.75 Å (4 O); nearest O at 2.35 and 2.43 Å", "C_Q_MHz": {"r²SCAN": -0.043, "LAK": -0.045, "HSE06": -0.045}, "η": {"r²SCAN": 0.87, "LAK": 0.89, "HSE06": 0.85}}, {"nucleus": "¹⁷O of atom 168", "is": "the most changed O within 4 Å", "neighbours_(and_how_many_O_each_metal_has)": "Ga at 1.92 Å (4 O), Ga at 1.99 Å (5 O), Ga at 2.02 Å (5 O)", "from_the_defect_Å": 2.51, "in_the_perfect_film": "Ga at 1.83 Å (4 O), Ga at 1.87 Å (5 O), Ga at 2.19 Å (5 O)", "moved_from_there_Å": 0.27, "in_the_perfect_film_in_r²SCAN": {"C_Q_MHz": 4.36, "η": 0.59}, "C_Q_MHz": {"r²SCAN": -3.32, "LAK": -3.2, "HSE06": -3.37}, "η": {"r²SCAN": 0.78, "LAK": 0.69, "HSE06": 0.82}}, {"nucleus": "⁷¹Ga of atom 50", "is": "the nearest metal to an H on metal", "neighbours": "O at 1.92, 1.97, 1.97, 1.99 and 2.05 Å; H at 1.72 Å; nearest metal Ga at 2.69 Å", "from_the_defect_Å": 1.72, "in_the_perfect_film": "O at 1.87, 1.88, 1.91, 1.94 and 1.96 Å; nearest metal Ga at 2.90 Å", "moved_from_there_Å": 0.19, "in_the_perfect_film_in_r²SCAN": {"C_Q_MHz": 14.9, "η": 0.24}, "C_Q_MHz": {"r²SCAN": 6.5, "LAK": 6.8, "HSE06": 6.7}, "η": {"r²SCAN": 0.72, "LAK": 0.7, "HSE06": 0.72}}], "other_atoms_within_4_Å": {"columns": "the atom (and its neighbours), its distance from the defect in Å, C_Q in MHz in the perfect film in r²SCAN, the same here in r²SCAN, LAK and HSE06, and η here in r²SCAN", "rows": ["Ga 2 (4 O and 1 H, was 4 O) 1.75 -16.3 14.2 14.2 14.6 0.27", "O 93 (Ga3) 2.35 5.80 5.59 5.27 5.78 0.63", "O 147 (Ga3) 2.43 5.63 5.92 5.59 6.09 0.50", "O 79 (Ga3, was Ga4) 2.47 -4.20 4.25 4.05 4.35 0.89", "Ga 37 (4 O) 2.57 -11.8 -16.2 -16.3 -17.0 0.47", "O 138 (Ga3) 2.58 4.92 5.64 5.26 5.86 0.19", "O 165 (Ga3) 2.89 5.26 5.31 4.95 5.53 0.35", "O 179 (Ga3) 2.92 6.33 6.51 6.18 6.66 0.26", "O 146 (Ga3) 3.10 4.59 4.67 4.39 4.85 0.39", "Ga 48 (4 O, was 5 O) 3.19 -15.9 18.1 18.3 18.7 0.95", "Ga 26 (5 O) 3.42 18.1 13.5 13.6 13.9 0.90", "Ga 69 (5 O) 3.53 10.4 9.6 9.5 9.9 0.82", "O 155 (Ga3) 3.58 5.82 5.75 5.37 5.98 0.37", "Ga 68 (5 O) 3.61 21.5 17.1 17.4 17.6 0.91", "O 178 (Ga3) 3.65 3.76 3.92 3.61 4.08 0.40", "O 89 (Ga3) 3.69 4.84 5.03 4.72 5.18 0.22", "Ga 64 (4 O) 3.80 -21.6 -20.0 -20.1 -20.9 0.28", "O 171 (Ga3) 3.93 5.98 5.82 5.47 5.95 0.42", "Ga 23 (6 O) 3.94 -13.8 11.4 11.6 11.8 0.73"]}, "run_times": ["r²SCAN ground state, with core levels and field gradients, in VASP, 2 runs (180 to 181 atoms): 475 to 638 s each on 16 vCPUs (AMD EPYC, Intel Xeon).", "LAK ground state, with core levels and field gradients, in VASP (181 atoms): 988 s on 16 vCPUs (AMD EPYC).", "HSE06 ground state, with core levels and field gradients, in VASP (181 atoms): 3,551 s on 16 vCPUs (AMD EPYC)."]}